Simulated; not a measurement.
{"formula": "Sm(SO4)(OH)", "space_group": "P2_1/c", "property": "band gap under pressure", "method": {"name": "r²SCAN, from cells of slightly less and more volume with the shape and atoms relaxed, at 0 K", "program": "our DFT code", "known_error": "In our tests of r²SCAN on nine mostly stiff crystals without moments, the gap's dE/d ln V was on average 1.0 eV from the measured one and its dE/dP 7 meV per GPa, though a soft crystal's error per GPa can be many times that; none of those tests used our PAW files with 4f in the core."}, "notes": ["With 4f held in the core, the band edges are those of the other electrons, and the real crystal may have a 4f level between them.", "The remaining notes are on the crystal's structure and ground state.", "Sm is calculated as trivalent, with its 4f electrons held in the core, so their moment and levels are left out. Its PAW file is pslibrary's, regenerated with an added f projector that was set by agreement with VASP.", "Sm's empty 4f level may really lie below the conduction band, and narrow the gap.", "The gap in r²SCAN is usually too narrow, unless a real 4f level lies inside it."], "caution": "Some of these results are doubtful; see the notes after them.", "structure": {"cell": {"a": 4.442, "b": 12.347, "c": 6.966, "beta": 111.25}, "sites": [["Sm", "4e", 0.165, 0.0629, 0.302], ["H", "4e", 0.2113, 0.6542, 0.9774], ["S", "4e", 0.4087, 0.1466, 0.8891], ["O", "4e", 0.1978, 0.0686, 0.9498], ["O", "4e", 0.2318, 0.2483, 0.8228], ["O", "4e", 0.2357, 0.5837, 0.0429], ["O", "4e", 0.295, 0.6655, 0.4344], ["O", "4e", 0.4757, 0.0978, 0.7152]], "relaxed_in": "r²SCAN", "starting_structure": "a measured one from the Crystallography Open Database"}, "values": {"gap_slope_with_pressure_meV_per_GPa": 10.6, "gap_slope_with_log_volume_eV": -0.99, "least_direct_gap_slope_with_log_volume_eV": null, "hydrostatic_bulk_modulus_GPa": 92.9}, "ground_state": {"method": "r²SCAN", "program": "our DFT code", "energy_above_hull_meV_per_atom": 0, "band_gap_eV": 6.31, "magnetic_order_without_4f_moments": "none"}, "notes_on_the_results": {"notes": ["With 2% less and more volume (steps of 0.02 in ln V), and the shape and atoms relaxed, the pressure changes by +1.98 and −1.73 GPa, which is a bulk modulus of 92.9 GPa. Each 1% of volume changes a by 0.23%, b by 0.27% and c by 0.46%, and the angles too.", "The r²SCAN gap changes by +16 meV when squeezed and by −23 meV when stretched, so dE/d ln V is −0.99 eV and dE/dP is 10.6 meV per GPa.", "The least direct gap changes by +58 meV when squeezed and by −67 meV when stretched. Those make no single slope. The squeezed side alone gives a dE/d ln V of −2.89 eV and the stretched side −3.33, and neither counts as a result.", "A slope of under 1 eV in the volume is within the method's error, so even its sign is unsure."]}, "run_times": {"this_property": ["Our DFT code, r²SCAN relaxation in a fixed cell, 9 runs (32 atoms, 108 k-points): from 23 s (4 steps) to 46 s (6 steps) on 16 vCPUs (AMD EPYC), summing to 4.9 min.", "Our DFT code, r²SCAN single point with band energies, 3 runs (32 atoms): from 10 s (24 k-points, bands at 36 k-points) to 14 s (30 k-points, bands at 44 k-points) on 16 vCPUs (AMD EPYC), summing to 37 s.", "Together these used 88 vCPU-minutes."]}}